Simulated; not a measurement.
{"formula": "Y2Fe3", "space_group": "Cmce", "property": "electric field gradients and quadrupole couplings", "method": {"name": "r²SCAN", "program": "dft", "known_error": "In our tests on 74 crystals, none a known magnet or with a U, 83 quadrupole couplings lay typically 10% from the measured ones, but small ones can be far off, and in four salts with nearly degenerate d orbitals Fe's Mössbauer splittings were mostly 1.6 to 3 times too large."}, "notes": ["The gradients are for atoms at rest. Vzz is the tensor's principal value of largest size. A site's number counts its element's sites in the structure's order.", "The gradients are those of the magnetic state, whose order, uneven filling of the orbitals or slight distortion can give a site a gradient or an asymmetry that the structure's symmetry forbids. Where it makes a site's atoms differ, the largest is given.", "The remaining notes are on the crystal's structure and ground state.", "r²SCAN puts the magnetic metals Cr, Fe and Co too low in energy beside many of their compounds, so one that has been made can seem unstable, most of all where that element is among its competing phases.", "r²SCAN can give a metal moments that are too large, or that the real one lacks, and can choose the wrong order."], "caution": "Some of these results are doubtful; see the notes after them.", "values": {"sites": {"Y": {"Vzz_1e21_V_per_m2": 5.06, "asymmetry": 0.58}, "Fe1": {"Vzz_1e21_V_per_m2": -6.09, "asymmetry": 0.27, "Vzz_axis": "at 32° to its shortest bond (to Fe)"}, "Fe2": {"Vzz_1e21_V_per_m2": -6.81, "asymmetry": 0.64, "Vzz_axis": "at 49° to its shortest bond (to Fe)"}}}, "structure": {"cell": {"a": 4.958, "b": 9.961, "c": 7.711}, "sites": [["Y", "8f", 0, 0.1549, 0.4044], ["Fe", "4a", 0, 0, 0], ["Fe", "8e", 0.25, 0.4137, 0.25]], "relaxed_in": "r²SCAN", "starting_structure": "a calculated one from the Open Quantum Materials Database"}, "ground_state": {"method": "r²SCAN", "program": "dft", "energy_above_hull_meV_per_atom": 110, "magnetic_order": "antiferromagnetic"}, "notes_on_the_results": {"notes": ["By Löwdin's projections, Fe1's d orbitals hold 6.82 electrons, and dxy + dx²−y² − (dxz + dyz)/2 − dz² is −0.11, with z along the axis of Vzz; Fe2's d orbitals hold 6.78 electrons, and dxy + dx²−y² − (dxz + dyz)/2 − dz² is −0.12, with z along the axis of Vzz. These counts move charge from anions to cations, so they compare only between sites with like neighbours, and to about 0.03 electron. A positive imbalance makes Vzz more positive, but uneven p orbitals, which aren't counted, often outweigh it.", "At Y, a coarser mesh of k-points may change the gradient by up to a quarter, or by 0.04 × 10²¹ V/m² where it is small."]}, "run_times": {"this_property": ["r²SCAN single point with electric field gradients, 2 runs (20 atoms, spin-polarised): 92 s (240 k-points) and 2.3 min (500 k-points) on 16 vCPUs (AMD EPYC).", "r²SCAN single point (20 atoms, 240 k-points, spin-polarised): 1.8 min on 16 vCPUs (AMD EPYC).", "Together these used 89 vCPU-minutes."]}}